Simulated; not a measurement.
{"formula": "SCl2", "space_group": "P2_12_12_1", "property": "electric field gradients and quadrupole couplings", "method": {"name": "r²SCAN+rVV10", "program": "dft", "known_error": "In our tests on 74 crystals, 83 quadrupole couplings of various elements lay typically 10% from the measured ones, and within 25% four times in five, though small ones can be far off."}, "notes": ["The gradients are for atoms at rest. Vzz is the tensor's principal value of largest size. A coupling is the size of eQVzz/h, for the isotope's tabulated quadrupole moment Q (Stone, IAEA, INDC(NDS)-0833, 2021). A site's number counts its element's sites in the structure's order.", "The remaining notes are on the crystal's structure and ground state.", "In a crystal of molecules, the gap in r²SCAN+rVV10 was typically 35 to 45% narrower than by G₀W₀ in our tests."], "values": {"sites": {"S1": {"Vzz_1e21_V_per_m2": -42.0, "asymmetry": 0.32, "isotope": "33S", "quadrupole_coupling_size_MHz": 70.5, "highest_NQR_line_MHz": 35.9}, "S2": {"Vzz_1e21_V_per_m2": -43.2, "asymmetry": 0.3, "isotope": "33S", "quadrupole_coupling_size_MHz": 72.4, "highest_NQR_line_MHz": 36.7}, "Cl1": {"Vzz_1e21_V_per_m2": 37.2, "asymmetry": 0.16, "Vzz_axis": "towards a neighbouring S", "isotope": "35Cl", "quadrupole_coupling_size_MHz": 73.5, "highest_NQR_line_MHz": 36.9}, "Cl2": {"Vzz_1e21_V_per_m2": 38.8, "asymmetry": 0.18, "Vzz_axis": "towards a neighbouring S", "isotope": "35Cl", "quadrupole_coupling_size_MHz": 76.6, "highest_NQR_line_MHz": 38.5}, "Cl3": {"Vzz_1e21_V_per_m2": 38.5, "asymmetry": 0.08, "Vzz_axis": "towards a neighbouring S", "isotope": "35Cl", "quadrupole_coupling_size_MHz": 76.1, "highest_NQR_line_MHz": 38.1}, "Cl4": {"Vzz_1e21_V_per_m2": 39.9, "asymmetry": 0.19, "Vzz_axis": "towards a neighbouring S", "isotope": "35Cl", "quadrupole_coupling_size_MHz": 78.8, "highest_NQR_line_MHz": 39.7}}}, "structure": {"cell": {"a": 3.936, "b": 9.079, "c": 16.91}, "sites": [["S", "4a", 0.129, 0.2088, 0.3553], ["S", "4a", 0.2343, 0.3031, 0.8096], ["Cl", "4a", 0.0289, 0.2974, 0.921], ["Cl", "4a", 0.0229, 0.5199, 0.0917], ["Cl", "4a", 0.0587, 0.4983, 0.7669], ["Cl", "4a", 0.0686, 0.8646, 0.0733]], "relaxed_in": "r²SCAN+rVV10", "starting_structure": "a measured one from the Crystallography Open Database"}, "ground_state": {"method": "r²SCAN+rVV10", "program": "dft", "energy_above_hull_meV_per_atom": 61, "magnetic_order": "none"}, "notes_on_the_results": {"notes": ["By Löwdin's projections, Cl2's p orbital along the axis of Vzz holds 1.26 electrons, and the two across it 1.94 each on average; Cl3's p orbital along the axis of Vzz holds 1.26 electrons, and the two across it 1.93 each on average; Cl4's p orbital along the axis of Vzz holds 1.24 electrons, and the two across it 1.94 each on average. These counts move charge from anions to cations, so they compare only between sites with like neighbours, and to about 0.03 electron. In our tests such counts followed large changes of a gradient, but not always those of about 10%.", "The remaining notes are on the crystal's structure and ground state.", "Its volume ends 6% smaller than in the measured structure from which it began. The calculation leaves out thermal and zero-point expansion."]}, "run_times": {"this_property": ["r²SCAN+rVV10 single point with electric field gradients (24 atoms, 72 k-points): 8 s on 16 vCPUs (AMD EPYC).", "r²SCAN+rVV10 single point (24 atoms, 72 k-points): 37 s on 16 vCPUs (Intel Xeon).", "Together these used 12 vCPU-minutes."]}}